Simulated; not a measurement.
{"formula": "ZrBr3", "space_group": "P6_3/mcm", "property": "relaxed structure and formation energy", "method": {"name": "r²SCAN+rVV10", "program": "dft", "known_error": "On crystals of molecules or chains in our tests, it missed measured formation enthalpies by 0.07 eV per atom and volumes by 3% on average. Its competing phases and elements may have used one too. Put on one zero, their energies agreed within 0.13 meV per atom in nine of ten, but about one magnetic run in fifty ended in another state."}, "notes": ["A learned potential took the relaxation's first steps, and DFT finished it. No distortion of lower symmetry was looked for, except any that an order of spins or orbitals brings, so the crystal may be unstable against one.", "The hull is built from a list of measured and predicted phases of these elements, in the same method. Most of those were relaxed by a learned potential and then loosely by DFT, which in a few left the potential's cell as it was.", "In our tests the cohesive energies of 22 transition metals missed by 0.4 eV per atom on average, and a compound carries its elements' errors in proportion.", "Its gap is called direct or indirect in the zone of the magnetic cell, which is twice as large as the crystal's primitive cell and folds its bands.", "r²SCAN+rVV10 can choose the wrong magnetic order, or give one to a crystal that really has none."], "caution": "Some of these results are doubtful; see the notes after them.", "values": {"formation_energy_eV_per_atom": -1.584, "energy_above_hull_meV_per_atom": 0, "cohesive_energy_eV_per_atom": 4.19, "band_gap_eV": 0.15, "gap_is_direct": false, "least_direct_gap_eV": 0.46, "density_g_per_cm3": 4.49, "volume_Å3_per_atom": 30.62, "magnetic_order": "antiferromagnetic", "kind_of_order_is_decided_in_this_method": true, "net_moment_μB_per_formula_unit": 0.0, "dimensions_of_bonding": 1, "is_polar": false, "nearest_neighbours_Å": {"Zr–Br": 2.7}, "neighbours": {"Zr": "6 Br at 2.70 Å and 2 Zr at 3.11 Å [ZrBr₆ octahedron]", "Br": "2 Zr at 2.70 Å (70° apart)"}, "lowest_mixture_of_other_formulas": [{"formula": "ZrBr4", "space_group": "P2/c", "share_of_atoms": 0.625, "formation_energy_eV_per_atom": -1.582, "structure_is_by_analogy": true}, {"formula": "ZrBr2", "space_group": "R3m", "share_of_atoms": 0.375, "formation_energy_eV_per_atom": -1.515, "structure_is_from": "our own calculations"}], "energy_above_that_mixture_meV_per_atom": -27}, "measured": ["Measured: density 4.52 g/cm³ (hexagonal).", "Measured: formation enthalpy -636 kJ/mol (hexagonal, 298 K).", "Measured: formation enthalpy -636 kJ/mol, or -1.648 eV/atom (hexagonal, 298 K)."], "structure": {"cell": {"a": 6.748, "c": 6.211}, "sites": [["Zr", "2b", 0, 0, 0], ["Br", "6g", 0.3267, 0, 0.25]], "relaxed_in": "r²SCAN+rVV10", "before_relaxation": {"source": "a calculated one from the Materials Project", "space_group": "P6_3/mcm", "cell": {"a": 6.951, "c": 6.224}, "sites": [["Zr", "2b", 0, 0, 0], ["Br", "6g", 0.3177, 0, 0.25]]}}, "notes_on_the_results": {"notes": ["Through its 6 Br, Zr shares faces with 2 Zr.", "The strongest bonds, judged by their lengths, form chains, and the shortest contact between those is Br–Br at 3.89 Å.", "The formation energy is relative to ω-Zr (lower in r²SCAN+rVV10 than its usual form) and solid Br₂.", "Another structure of this formula, in space group Pmmn, lies 3 meV per atom below the crystal, which counts as a tie, and has nearly the same volume.", "In r²SCAN+rVV10, a gap as narrow as this crystal's is often half the real one, or less."]}, "run_times": {"relaxation_and_ground_state": ["r²SCAN+rVV10 single point, 5 runs (8 atoms): from 4 s (150 k-points, light settings) to 10 s (150 k-points, spin-polarised, light settings) on 4 vCPUs (AMD EPYC), summing to 37 s.", "r²SCAN+rVV10 single point, 4 runs (16 atoms, spin-polarised, light settings): from 7 s (75 k-points) to 9 s (108 k-points) on 16 vCPUs (AMD EPYC), summing to 33 s.", "r²SCAN+rVV10 relaxation, 3 runs (spin-polarised): from 9 s (8 atoms, 6×6×6 k-mesh, 6 steps) to 23 s (16 atoms, 256 k-points, 3 steps) on 16 vCPUs (AMD EPYC), summing to 47 s.", "r²SCAN+rVV10 single point with band energies, 3 runs (16 atoms, 256 k-points, spin-polarised): from 17 s (bands at 7 k-points) to 21 s (bands at 86 k-points) on 16 vCPUs (AMD EPYC), summing to 58 s.", "Together these used 39 vCPU-minutes."]}}